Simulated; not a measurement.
{"formula": "YScRuO6", "space_group": "P-31c", "property": "a calculation that gave no result", "of": {"calculation": "the electrons' response", "settings": {"functional": "hse06"}}, "method": {"name": "the electrons' response in HSE06, for the crystal as relaxed in r²SCAN", "program": "dft"}, "notes": ["The remaining notes are on the crystal's structure and ground state.", "Without a U, r²SCAN can turn an insulating oxide or halide with moments into a metal.", "r²SCAN can give a metal moments that are too large, or that the real one lacks, and can choose the wrong order."], "caution": "The crystal's structure or ground state is in some doubt; see the notes after the results.", "structure": {"cell": {"a": 5.228, "c": 9.568}, "sites": [["Y", "2b", 0, 0, 0], ["Sc", "2c", "1/3", "2/3", 0.25], ["Ru", "2d", "2/3", "1/3", 0.25], ["O", "12i", 0.0254, 0.3681, 0.6379]], "relaxed_in": "r²SCAN", "starting_structure": "a calculated one from the Alexandria database"}, "ground_state": {"method": "r²SCAN", "program": "dft", "energy_above_hull_meV_per_atom": 84, "magnetic_order": "ferromagnetic"}, "notes_on_the_results": {"notes": ["The electrons, or their response, did not reach self-consistency.", "The remaining notes are on the crystal's structure and ground state.", "The Ru ions lie on a symmetry axis and, by a rough count from the net moment, may have their d level partly filled. Uniform strains that split it led to no clearly lower state, but no run started from a Jahn–Teller distortion that alternates from ion to ion. So r²SCAN could have missed a gap that needs such a distortion, or an order of the orbitals or charges.", "The ground state leaves out spin–orbit coupling, which is strong on Ru, and can change or remove the moments, and with them the order and any gap."]}, "run_times": {"this_calculation": ["HSE06 single point (18 atoms, 48 k-points, spin-polarised): 61 s on 16 vCPUs (Intel Xeon).", "HSE06 DFPT permittivity and Born charges with their ground state, stopped by an error, 2 runs (18 atoms, 48 k-points, spin-polarised): 4.0 to 6.3 min each on 32 vCPUs (Intel Xeon).", "Together these used 5.8 vCPU-hours."]}}